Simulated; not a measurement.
{"formula": "Ca4YO(BO3)3", "space_group": "Cm", "property": "electric field gradients and quadrupole couplings", "method": {"name": "r²SCAN", "program": "dft", "known_error": "In our tests on 74 crystals, 83 quadrupole couplings of various elements lay typically 10% from the measured ones, and within 25% four times in five, though small ones can be far off."}, "notes": ["The gradients are for atoms at rest. Vzz is the tensor's principal value of largest size. A coupling is the size of eQVzz/h, for the isotope's tabulated quadrupole moment Q (Stone, IAEA, INDC(NDS)-0833, 2021). A site's number counts its element's sites in the structure's order.", "The remaining notes are on the crystal's structure and ground state.", "The gap in r²SCAN is typically 20 to 30% too narrow, by our tests."], "caution": "Some of these results are doubtful; see the notes after them.", "values": {"sites": {"Ca1": {"Vzz_1e21_V_per_m2": 2.44, "asymmetry": 0.25, "isotope": "43Ca", "quadrupole_coupling_size_MHz": 2.41, "highest_NQR_line_MHz": 0.513}, "Ca2": {"Vzz_1e21_V_per_m2": 1.05, "asymmetry": 0.8, "isotope": "43Ca", "quadrupole_coupling_size_MHz": 1.04, "highest_NQR_line_MHz": 0.207}, "Y": {"Vzz_1e21_V_per_m2": -9.19, "asymmetry": 0.48}, "B1": {"Vzz_1e21_V_per_m2": 2.77, "asymmetry": 0.04, "Vzz_axis": "along c", "isotope": "11B", "quadrupole_coupling_size_MHz": 2.72, "highest_NQR_line_MHz": 1.36}, "B2": {"Vzz_1e21_V_per_m2": 2.69, "asymmetry": 0.09, "Vzz_axis": "at 90° to its shortest bond (to O)", "isotope": "11B", "quadrupole_coupling_size_MHz": 2.64, "highest_NQR_line_MHz": 1.32}, "O1": {"Vzz_1e21_V_per_m2": 0.57, "asymmetry": 0.9, "isotope": "17O", "quadrupole_coupling_size_MHz": 0.356, "highest_NQR_line_MHz": 0.096}, "O2": {"Vzz_1e21_V_per_m2": -6.02, "asymmetry": 0.73, "isotope": "17O", "quadrupole_coupling_size_MHz": 3.73, "highest_NQR_line_MHz": 1.03}, "O3": {"Vzz_1e21_V_per_m2": -5.77, "asymmetry": 0.58, "isotope": "17O", "quadrupole_coupling_size_MHz": 3.57, "highest_NQR_line_MHz": 1.01}, "O4": {"Vzz_1e21_V_per_m2": -5.92, "asymmetry": 0.58, "isotope": "17O", "quadrupole_coupling_size_MHz": 3.66, "highest_NQR_line_MHz": 1.04}, "O5": {"Vzz_1e21_V_per_m2": -5.19, "asymmetry": 0.66, "isotope": "17O", "quadrupole_coupling_size_MHz": 3.21, "highest_NQR_line_MHz": 0.899}, "O6": {"Vzz_1e21_V_per_m2": -5.02, "asymmetry": 0.97, "isotope": "17O", "quadrupole_coupling_size_MHz": 3.11, "highest_NQR_line_MHz": 0.826}}}, "structure": {"cell": {"a": 8.056, "b": 15.989, "c": 3.524, "beta": 101.22}, "sites": [["Ca", "4b", 0, 0.1121, 0], ["Ca", "4b", 0.1206, 0.317, 0.326], ["Y", "2a", 0.3615, 0, 0.6756], ["B", "2a", 0.7316, 0, 0.3722], ["B", "4b", 0.3081, 0.194, 0.7538], ["O", "2a", 0.1898, 0, 0.0958], ["O", "2a", 0.557, 0, 0.2762], ["O", "4b", 0.1494, 0.1729, 0.5569], ["O", "4b", 0.3179, 0.4254, 0.4201], ["O", "4b", 0.3297, 0.2684, 0.9514], ["O", "4b", 0.4442, 0.1411, 0.7492]], "relaxed_in": "r²SCAN", "starting_structure": "a calculated one from the Materials Project"}, "ground_state": {"method": "r²SCAN", "program": "dft", "energy_above_hull_meV_per_atom": 2, "magnetic_order": "none"}, "notes_on_the_results": {"notes": ["By Löwdin's projections, B1's p orbital along the axis of Vzz holds 0.55 electrons, and the two across it 0.65 each on average; B2's p orbital along the axis of Vzz holds 0.56 electrons, and the two across it 0.65 each on average. These counts move charge from anions to cations, so they compare only between sites with like neighbours, and to about 0.03 electron. In our tests an imbalance of under 0.2 electron followed the gradient poorly.", "Where the asymmetry is near 1, Vzz's sign and axis say little."]}, "run_times": {"this_property": ["r²SCAN single point with electric field gradients (18 atoms, 192 k-points): 11 s on 16 vCPUs (AMD EPYC).", "r²SCAN single point (18 atoms, 192 k-points): 13 s on 16 vCPUs (AMD EPYC).", "Together these used 6.4 vCPU-minutes."]}}